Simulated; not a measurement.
{"property": "core-level binding energies and their shifts (XPS)", "surface": "bare Rh(111)", "species": "MeSH (methanethiol), after a reaction on the surface. It is split into CH3S (bonded to the surface's Rh) and H (bonded to the surface's Rh). Within the adsorbate 1 S–H bond opened.", "structure_from": "r²SCAN+rVV10 in our DFT code relaxed it, after a search with a learned potential. That search was for the whole adsorbate and met this product on the way, so other products may lie lower, and the barrier to it wasn't calculated. In that functional it lies at -2.77 eV from the clean slab and the free adsorbate.", "series": ["Core levels of the products of the adsorption of H2S and the thiols, RSH, on bare Rh(111), changing the group R", "Core levels of the products of the adsorption of MeSH on the close-packed faces of bare metals, changing the metal"], "slab": "The slab was cut from the bulk crystal, with 4 atomic layers. The lowest 2 are held at the bulk's places. Here its cell has 64 Rh, C, S and 4 H in all, on 0.99 nm², which makes 1.01 of the added species per nm².", "definition": "A binding energy is the energy that takes one electron out of that atom's core shell, with the other electrons relaxed and the nuclei held, as in the main line of an X-ray photoelectron spectrum (XPS). It counts from the Fermi level. For a shift from a gas, the clean face's work function is added. A shift is this line less the other, so that a positive one is a higher binding energy. Its initial-state part is the change in the depth of the shell's Kohn–Sham level without a hole, and its final-state part is the rest, which is negative where the hole is better screened. Satellites, multiplets and vibrations are left out.", "method": "Plane-wave PAW DFT in VASP 6.6.1, in r²SCAN, RPBE and PBEsol, all on that one structure, with a cutoff of 450 eV, real-space projectors, Gaussian smearing of 0.15 eV, a Γ-centred 3×3 mesh, and the Coulomb kernel cut off across the vacuum. The PAW files are Rh, C, S_GW and H. Each energy is the difference of two self-consistent total energies, with and without the hole (ΔSCF). The hole is spherical and has no spin, and the rest of the core is frozen. The runs have no spin. The electron goes to the Fermi level. Our own classical correction, for a charge and its mirror image with the calculated dipole, takes out the repulsion of the hole's periodic images. Charges are Bader's, from critic2, and count the hole's own. They're only a rough guide to a shift, since a hole makes its atom's basin swell, and the border between two atoms of one element moves easily. So a species' gain of Bader electrons overstates what the hole draws from the slab, most of all where its atom is bonded to the surface. A bond here is a distance within about 0.4 Å of the sum of two covalent radii.", "scale": "The calculation gives only differences, so each functional is made to match one measured line of each element, which no shift depends on: S 2p3/2 at 170.2 eV in H2S gas (as given by Jolly, 1980); C 1s at 290.84 eV in CH4 gas (as given by Wang and Chong, 2025); Rh 3d5/2 at 307.2 eV from the Fermi level in rhodium (as given by the X-Ray Data Booklet).", "known_errors": "Our lab check was on faces of metals, clean and with atoms or small molecules. r²SCAN missed 19 measured shifts of the substrate's own top atoms by 0.07 eV on average, or 20% of their mean size (RPBE by 0.06 eV and PBEsol by 0.06 eV), and by 0.1 at most, and had the right sign in 15 of the 15 of 0.2 eV or more. It missed 34 binding energies by 0.20 eV on average, or 0.05% (RPBE by 0.26 eV and PBEsol by 0.27 eV), and by 0.7 at most. In a change of those from one species or surface to another it missed by 0.29 eV, or 23% of the changes' mean size. That met our own marks. It had no case like this one, with such a species on this sort of substrate, so these values' errors may be larger. On the molecules by which we chose the PAW files, r²SCAN's shifts differed on average from those of all-electron PySCF, whose whole core relaxes, by 0.29 eV for S (6%; 6 molecules; 0.05 eV in the final-state part alone) and 0.05 eV for C (1%; 10 molecules; 0.03 eV in the final-state part alone). No all-electron calculation has tested the frozen core of Rh. In tests on Al, Cu or Ru, a line moved by 0.02 eV on average and 0.07 at most with the holes twice as far apart, at the same coverage (6 holes, in PBEsol); by 0.01 eV on average and 0.02 at most with a finer k-mesh (6 holes, in PBEsol); by 0.04 eV on average and 0.14 at most with a cutoff of 600 eV and exact projectors (6 holes, in r²SCAN). At the top of a tall species the holes' distance moved one by 0.11 eV. No thicker slab of a metal was tested. No shift of a surface species from a free molecule was checked against measurements, and such a one also has the error of the face's vacuum level. The lines are for this coverage, and include the field of the species in the other cells. In three PBEsol tests outside metals, a quarter of the coverage moved a line by 0.14 to 0.37 eV, or 14 to 27% of the species' change to the vacuum level. A line also depends on its structure: bonds 0.02 Å shorter moved one molecule's Hf 4f by 0.22 eV.", "substrate": {"about": "Its own lines are of a hole in a supercell of 64 atoms of the bulk crystal, at the slab's calculated lattice. The scales' crystals have lattices of their own, so even a pure metal's line can differ a little from the one that sets its scale.", "binding_energy_eV": {"Rh 3d5/2": {"r²SCAN": 307.22, "RPBE": 307.22, "PBEsol": 307.22}}, "clean_face's_work_function_eV": {"r²SCAN": 5.14, "RPBE": 4.97, "PBEsol": 5.29}, "work_function_with_the_species_in_r²SCAN_eV": 4.26}, "lines": [{"line": "S 2p3/2", "atom": "S1", "which_is": "S in CH3S, bonded to C, and to 3 Rh of the surface", "atoms_like_it_with_itself": 1, "bond_lengths_ang": {"C": [1.81], "surface Rh": [2.21, 2.22, 2.22]}, "height_over_the_clean_face's_outermost_heavy_atom_ang": 1.6, "binding_energy_eV": {"r²SCAN": 162.95, "RPBE": 163.0, "PBEsol": 163.08}, "shifts": [{"from": "free MeSH's S bonded to H and C", "eV": {"r²SCAN": -1.37, "RPBE": -1.49, "PBEsol": -1.14}, "initial-state_part_in_r²SCAN_eV": 2.75, "final-state_part_in_r²SCAN_eV": -4.12}], "in_r²SCAN": {"bader_charge_without_and_with_the_hole_e": [-0.14, -0.27], "species'_gain_of_bader_electrons_with_the_hole": 0.97, "correction_for_the_hole's_images_already_included_eV": 0.0}}, {"line": "C 1s", "atom": "C2", "which_is": "C in CH3S, bonded to 3 H and S", "atoms_like_it_with_itself": 1, "bond_lengths_ang": {"H": [1.09, 1.09, 1.09], "S": [1.81]}, "height_over_the_clean_face's_outermost_heavy_atom_ang": 3.4, "binding_energy_eV": {"r²SCAN": 284.94, "RPBE": 284.94, "PBEsol": 284.93}, "shifts": [{"from": "free MeSH's C bonded to 3 H and S", "eV": {"r²SCAN": -1.52, "RPBE": -1.63, "PBEsol": -1.39}, "initial-state_part_in_r²SCAN_eV": 1.41, "final-state_part_in_r²SCAN_eV": -2.93}], "in_r²SCAN": {"bader_charge_without_and_with_the_hole_e": [-0.13, -1.1], "species'_gain_of_bader_electrons_with_the_hole": 0.7, "correction_for_the_hole's_images_already_included_eV": -0.08}}, {"line": "Rh 3d5/2", "atom": "Rh3", "which_is": "surface Rh bonded to H and 9 Rh, and to S of the species", "atoms_like_it_with_itself": 1, "bond_lengths_ang": {"H": [1.81], "Rh": "2.68 to 2.80", "species S": [2.22]}, "height_over_the_clean_face's_outermost_heavy_atom_ang": 0.1, "binding_energy_eV": {"r²SCAN": 307.11, "RPBE": 307.09, "PBEsol": 307.06}, "shifts": [{"from": "the substrate's own line", "eV": {"r²SCAN": -0.11, "RPBE": -0.13, "PBEsol": -0.15}, "initial-state_part_in_r²SCAN_eV": -0.31, "final-state_part_in_r²SCAN_eV": 0.2}], "in_r²SCAN": {"bader_charge_without_and_with_the_hole_e": [0.06, -0.06], "correction_for_the_hole's_images_already_included_eV": 0.0}}, {"line": "Rh 3d5/2", "atom": "Rh4", "which_is": "surface Rh bonded to H and 9 Rh", "atoms_like_it_with_itself": 2, "bond_lengths_ang": {"H": [1.85], "Rh": "2.64 to 2.74"}, "height_over_the_clean_face's_outermost_heavy_atom_ang": 0.0, "binding_energy_eV": {"r²SCAN": 306.82, "RPBE": 306.82, "PBEsol": 306.81}, "shifts": [{"from": "the substrate's own line", "eV": {"r²SCAN": -0.4, "RPBE": -0.4, "PBEsol": -0.41}, "initial-state_part_in_r²SCAN_eV": -0.45, "final-state_part_in_r²SCAN_eV": 0.05}], "in_r²SCAN": {"bader_charge_without_and_with_the_hole_e": [-0.02, -0.14], "correction_for_the_hole's_images_already_included_eV": 0.0}}, {"line": "Rh 3d5/2", "atom": "Rh5", "which_is": "surface Rh bonded to 9 Rh, and to S of the species", "atoms_like_it_with_itself": 2, "bond_lengths_ang": {"Rh": "2.62 to 2.82", "species S": [2.22]}, "height_over_the_clean_face's_outermost_heavy_atom_ang": 0.1, "binding_energy_eV": {"r²SCAN": 307.07, "RPBE": 307.05, "PBEsol": 307.03}, "shifts": [{"from": "the substrate's own line", "eV": {"r²SCAN": -0.15, "RPBE": -0.17, "PBEsol": -0.18}, "initial-state_part_in_r²SCAN_eV": -0.32, "final-state_part_in_r²SCAN_eV": 0.17}], "in_r²SCAN": {"bader_charge_without_and_with_the_hole_e": [0.01, -0.1], "correction_for_the_hole's_images_already_included_eV": 0.0}}], "agreement_of_the_functionals": {"shifts_whose_sign_they_agree_on": 5, "shifts_whose_sign_they_disagree_on": 0, "their_mean_span": "0.13 eV, or 19% of the shifts' mean size"}, "clean_face's_top_atoms'_binding_energies_in_r²SCAN_eV": ["Rh bonded to 9 Rh, 0.0 Å deep: 306.79", "Rh bonded to 12 Rh, 2.2 Å deep: 307.41"], "structure": {"about": "In Å, with z along the outward normal. The atoms with lines are numbered, and the rest of the species and the slab's nearest atoms follow.", "cell_ang": [[10.714, 0.0, 0.0], [-5.357, 9.279, 0.0], [0.0, 0.0, 21.0]], "atoms": ["S1 0.00 0.00 0.00", "C2 -0.01 -0.08 1.81", "Rh3 0.01 -1.65 -1.49", "Rh4 3.99 5.33 -1.59", "Rh5 1.42 0.75 -1.54", "H -0.01 0.94 2.19", "H -0.91 -0.61 2.11", "H 0.88 -0.61 2.12", "H 0.02 -3.23 -0.59", "Rh -1.41 0.75 -1.53", "Rh 4.04 0.71 -1.62", "Rh 2.69 3.04 -1.63", "Rh 1.35 5.34 -1.63", "Rh 2.67 1.47 -3.75", "Rh 4.03 3.80 -3.78", "Rh 2.69 6.13 -3.78", "Rh 5.37 6.14 -3.74", "Rh 1.38 -3.96 -1.59", "Rh 5.36 3.02 -1.63", "Rh 2.63 7.65 -1.62", "Rh 2.74 -1.63 -1.62", "Rh 0.00 3.08 -1.62", "Rh 1.34 -0.84 -3.77", "Rh 0.01 1.47 -3.78", "Rh -1.32 -0.83 -3.77"]}, "run_times": ["the ground state of a slab in VASP, in PBEsol and then RPBE and then r²SCAN (70 atoms): 1,850 s on 16 vCPUs (AMD EPYC).", "a core hole of a slab in VASP, in PBEsol and then RPBE and then r²SCAN, 5 runs (70 atoms): 1,566 to 2,932 s each on 16 vCPUs (AMD EPYC)."]}